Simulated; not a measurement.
{"formula": "Ti4CoC2", "space_group": "Cmcm", "property": "magnetic moments under pressure", "method": {"name": "r²SCAN, from cells of slightly less and more volume with the shape and atoms relaxed, at 0 K", "program": "dft", "known_error": "In our tests of r²SCAN on three strongly magnetic metals, the net moment's fall with pressure was within 12% of the measured one in two of them, but three times too small in YFe₂, and in 29 crystals whose d ln m/d ln V was 1 or more, another meta-GGA found no magnetic order in half, and typically differed by a factor of two in the rest."}, "notes": ["The remaining notes are on the crystal's structure and ground state.", "r²SCAN puts the magnetic metals Cr, Fe and Co too low in energy beside many of their compounds, so one that has been made can seem unstable, most of all where that element is among its competing phases.", "r²SCAN can give a metal moments that are too large, or that the real one lacks, and can choose the wrong order."], "values": {"log_moment_slope_with_log_volume": 7.12, "hydrostatic_bulk_modulus_GPa": 192}, "structure": {"cell": {"a": 3.055, "b": 10.223, "c": 11.004}, "sites": [["Ti", "4a", 0, 0, 0], ["Ti", "4c", 0, 0.4372, 0.25], ["Ti", "8f", 0, 0.269, 0.6088], ["Co", "4c", 0, 0.114, 0.25], ["C", "8f", 0, 0.3656, 0.0613]], "relaxed_in": "r²SCAN", "starting_structure": "a calculated one from the Alexandria database"}, "ground_state": {"method": "r²SCAN", "program": "dft", "energy_above_hull_meV_per_atom": 94, "magnetic_order": "antiferromagnetic"}, "notes_on_the_results": {"notes": ["With 2% less and more volume (steps of 0.02 in ln V), and the shape and atoms relaxed, in the same magnetic order, the pressure changes by +4.01 and −3.68 GPa, which is a bulk modulus of 192 GPa. Each 1% of volume changes a by 0.31%, b by 0.32% and c by 0.37%.", "The integral of the spin density's size, which is 0.16 μB per atom, changes by −13.85% when squeezed and by +14.63% when stretched, so d ln m/d ln V is 7.12."]}, "run_times": {"this_property": ["r²SCAN relaxation in a fixed cell, 6 runs (28 atoms, 288 k-points, spin-polarised): from 2.8 min (2 steps) to 4.9 min (3 steps) on 16 vCPUs (Intel Xeon), summing to 22 min."]}}